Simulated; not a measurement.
{"formula": "P4S7", "space_group": "P2_1/c", "property": "Bader charges", "method": {"name": "r²SCAN+rVV10, with Bader's analysis of the density", "program": "our DFT code", "known_error": "In our tests on over 100 crystals, our DFT code's and VASP's mean charges of an element differed by 0.01 e in the median, and by about 0.3 e at most, in perchlorates, where our DFT code's match a calculation with all the electrons."}, "notes": ["Sites are numbered by element in the order of the structure's list, and are given only where an element's atoms differ by 0.05 e or more.", "A Bader charge is not an oxidation state: in a salt it's usually smaller, and in an alloy it also counts how the atoms share the space.", "Our own script averages the atoms' charges, and gives any maximum of the density on a bond between two like atoms of a non-metal or metalloid to those atoms.", "The remaining notes are on the crystal's structure and ground state.", "In a crystal of molecules, the gap in r²SCAN+rVV10 was typically 35 to 45% narrower than by G₀W₀ in our tests."], "values": {"mean_charges_e": {"P": 1.16, "S": -0.66}, "charges_of_unlike_sites_e": {"P1": 1.65, "P2": 0.66, "P3": 1.64, "P4": 0.67, "S1": -0.58, "S2": -0.54, "S3": -0.9, "S4": -0.57, "S5": -0.57, "S6": -0.58, "S7": -0.89}, "mean_basin_volumes_Å3": {"P": 15.1, "S": 28.7}}, "structure": {"cell": {"a": 6.774, "b": 17.381, "c": 10.914, "beta": 125.59}, "sites": [["P", "4e", 0.0001, 0.0396, 0.2282], ["P", "4e", 0.1172, 0.2081, 0.1456], ["P", "4e", 0.4176, 0.1675, 0.5051], ["P", "4e", 0.432, 0.1196, 0.2193], ["S", "4e", 0.1752, 0.6342, 0.4147], ["S", "4e", 0.1755, 0.0758, 0.4552], ["S", "4e", 0.214, 0.044, 0.8081], ["S", "4e", 0.2248, 0.2424, 0.854], ["S", "4e", 0.2657, 0.012, 0.1943], ["S", "4e", 0.3371, 0.6361, 0.0438], ["S", "4e", 0.4201, 0.6948, 0.7855]], "relaxed_in": "r²SCAN+rVV10", "starting_structure": "a calculated one from the Materials Project"}, "ground_state": {"method": "r²SCAN+rVV10", "program": "our DFT code", "energy_above_hull_meV_per_atom": 0, "magnetic_order": "none"}, "run_times": {"this_property": ["Our DFT code, r²SCAN+rVV10 single point with Bader charges (44 atoms, 48 k-points): 30 s on 16 vCPUs (AMD EPYC)."]}}